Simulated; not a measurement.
{"material": "amorphous Nb₃₇La₃₆Hf₂₇ oxide", "nominal_atomic_percent": {"Hf": 8.99, "La": 11.98, "Nb": 12.31, "O": 66.72}, "how_its_cells_were_made": "The learned potential PET-MAD-S 1.6 cooled 6 melts of about 99 atoms (starting temperature 4200 to 4500 K) at 92 to 99 K/ps, with its pressure corrected to DFT's, to 45% of their starting temperature, and then to 300 K in a few ps. VASP, in r²SCAN+rVV10 without spin, then relaxed each glass's atoms and volume at 0 K. Springs kept the hot anions from pairing. So fast a quench leaves more disorder than a real glass has, and the composition may really crystallise or unmix.", "cell": "Number 4 of 6. One cell's values scatter about the glass's.", "atoms_in_the_cell": {"Hf": 9, "La": 11, "Nb": 13, "O": 67}, "structure": {"method": "A learned potential's quench, last relaxed in r²SCAN+rVV10 by our DFT code.", "cubic_cell_side_angstrom": 11.287, "positions_angstrom": {"Hf": [[2.6, 4.15, 1.16], [2.23, 5.74, 5.82], [6.44, 4.28, 1.43], [2.52, 0.58, 7.68], [1.47, 9.88, 3.15], [8.33, 8.56, 6.57], [7.87, 5.94, 3.88], [7.95, 9.46, 9.58], [5.12, 3.58, 4.12]], "La": [[6.13, 2.0, 9.33], [5.82, 8.89, 3.88], [6.74, 5.78, 9.03], [9.96, 9.69, 1.11], [10.36, 0.5, 9.27], [0.68, 8.68, 8.03], [0.05, 5.89, 2.4], [0.13, 1.81, 1.97], [2.44, 0.27, 11.2], [10.3, 0.26, 5.27], [0.39, 3.7, 8.28]], "Nb": [[4.05, 0.44, 2.91], [8.05, 2.93, 6.38], [6.46, 7.7, 0.74], [9.95, 6.95, 10.13], [9.19, 3.67, 0.06], [8.08, 1.43, 2.92], [4.81, 9.96, 9.26], [6.17, 0.47, 5.91], [2.75, 7.85, 0.22], [3.44, 5.22, 9.22], [4.13, 7.93, 7.06], [10.82, 8.07, 4.75], [1.96, 2.89, 4.79]], "O": [[9.77, 6.57, 3.97], [9.79, 2.36, 6.87], [7.3, 7.64, 2.49], [4.85, 8.22, 1.49], [10.27, 7.7, 6.59], [8.83, 10.12, 7.79], [9.73, 1.97, 3.6], [1.59, 7.98, 10.17], [8.74, 5.4, 10.4], [6.2, 5.94, 0.22], [3.96, 0.52, 9.26], [11.06, 6.07, 8.97], [3.22, 9.62, 7.96], [2.17, 0.39, 2.37], [0.02, 8.36, 2.85], [2.45, 2.15, 6.47], [1.07, 6.74, 4.62], [7.29, 7.3, 5.29], [4.85, 4.04, 9.37], [8.15, 7.55, 8.45], [10.7, 7.06, 0.49], [0.89, 4.22, 5.68], [8.78, 10.88, 10.64], [4.27, 7.76, 5.28], [11.04, 10.91, 2.92], [3.95, 6.73, 10.21], [7.94, 1.23, 4.99], [10.82, 4.09, 0.85], [8.29, 8.19, 11.27], [8.18, 4.35, 5.16], [1.96, 9.19, 1.3], [6.1, 8.65, 10.32], [6.81, 9.98, 5.86], [0.1, 0.08, 0.04], [8.92, 2.11, 1.2], [4.62, 0.46, 1.22], [2.25, 6.27, 1.26], [2.19, 4.53, 10.39], [3.65, 2.15, 3.83], [1.53, 3.85, 2.9], [5.64, 8.8, 7.88], [9.88, 2.82, 9.84], [3.49, 4.52, 4.91], [0.7, 10.97, 7.46], [9.34, 9.34, 4.89], [2.3, 7.31, 7.12], [2.06, 2.39, 0.63], [8.14, 10.98, 2.45], [0.86, 1.52, 4.42], [6.42, 10.95, 9.41], [0.82, 9.49, 5.1], [7.17, 1.26, 7.37], [7.45, 3.81, 7.94], [4.5, 0.35, 6.64], [8.29, 4.86, 2.0], [7.11, 3.36, 11.06], [6.01, 5.22, 3.4], [10.21, 8.82, 9.68], [4.44, 3.96, 1.73], [5.71, 0.21, 3.96], [4.66, 6.23, 7.66], [1.43, 1.64, 9.01], [6.5, 2.61, 2.75], [5.97, 2.7, 5.63], [3.73, 9.52, 10.69], [2.33, 4.84, 7.71], [3.56, 9.99, 3.6]]}}, "density": {"method": "The volume that VASP's r²SCAN+rVV10 gave after the learned potential's quench.", "known_error": "It was 4% from the measured density (root mean square) in 45 oxide glasses and dense films.", "g_per_cm3": 6.25}, "thermal_conductivity": {"method": "Calculated by the harmonic theory of Allen and Feldman, in r²SCAN+rVV10 without spin, by our plane-wave PAW DFT code. That relaxed the cell's atoms again at its volume, to 0.003 eV/Å, and found its force constants by perturbation theory, at 500 eV and Γ. They were interpolated to 4×4×4 wavevectors, with the long-ranged forces of the Born charges. A mode's diffusivity sums its couplings to the others by the heat flux, and we gave that sum's delta function a Gaussian's standard deviation of 1 meV, which is four spacings of the lower half of the modes. The modes have Bose–Einstein statistics, and the structure is frozen at every temperature. Anharmonicity, the long free paths of sound waves, any electrons' heat and a film's interfaces are left out.", "known_error": "It usually reads low, and it failed its check on films. For about 55 bulk oxide glasses at room temperature, it gave a median 0.8 of the measured value, and 0.65 to 1.1 for eight in ten. About a quarter of those were measured as diffusivities, which we multiplied by our own heat capacities. For 19 oxide and nitride films the median was 0.8 too, but that range was 0.5 to 1.6, and it predicted the changes between one laboratory's films no better than assuming none. In–Zn and In–Ga–Zn oxides read 0.45 to 0.75, and no oxide of Hf or Zr could be checked. Other temperatures are nearly unchecked, and the cold values can be much lower still, as Si₃N₄'s was at 100 K.", "at_300_k_w_per_m_k": 0.723, "along_x_y_and_z_at_300_k_w_per_m_k": [0.733, 0.715, 0.722], "by_temperature_w_per_m_k": {"100 K": 0.377, "150 K": 0.509, "200 K": 0.605, "250 K": 0.674, "300 K": 0.723, "400 K": 0.786, "500 K": 0.821, "600 K": 0.843}}, "dielectric_response": {"method": "Perturbation theory in r²SCAN+rVV10 by our DFT code, on a shifted 2×2×2 mesh, with the ions' part from the harmonic modes at Γ. One soft mode can dominate that part in a cell.", "known_error": "These weren't themselves checked against measurements. In 356 oxide cells both constants were a median 2% above those of a method in VASP, whose static constant erred by about 25% against measured oxides. That one was 1.6 to 1.8 times too high for five of nine films with much La or Zr, and only 0.4 to 0.6 of the four highest measured constants, those of Nb₂O₅, SrTa₂O₆, LaLuO₃ and a bismuth borate.", "electronic_dielectric_constant": 4.32, "static_dielectric_constant": 23.7, "mean_born_charges_e": {"Hf": 5.11, "La": 4.37, "Nb": 5.57, "O": -2.48}}, "run_times": ["r²SCAN+rVV10 relaxation, perturbation theory with a field and Allen–Feldman sums in our DFT code (100 atoms): 741 s on 16 vCPUs (AMD EPYC)."]}